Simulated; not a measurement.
{"formula": "K2FeP2O7", "space_group": "P-42_1m", "property": "piezoelectric response", "method": {"name": "r²SCAN+U (U = 2.5 eV on Fe), from the Berry phases and stresses of strained cells, the Born charges and the vibrations at Γ, at 0 K, with those charges from Berry phases, and with the electronic permittivity in HSE06, in its magnetic order", "program": "dft", "known_error": "In our tests of r²SCAN on three crystals like wurtzite, d₃₃ was 2 to 20% from the measured one, and a soft crystal's coefficients, or those whose electrons' and atoms' parts largely cancel, can be much further off; none of those tests was on a magnet."}, "notes": ["Perturbation theory here doesn't take r²SCAN with spin, so the electronic permittivity, on which k² and g rest in part, is HSE06's. In our tests HSE06's electronic permittivity was 5% below the measured one in MnO, and 7 to 25% below PBEsol+U's in four oxides.", "The coefficients are the independent ones of one domain, in Voigt's notation, with x along a and y in the plane of a and b. e is for a held strain, and d for a free crystal. Both change sign in the inverted crystal.", "The remaining notes are on the crystal's structure and ground state.", "In our tests on oxides, the gap in r²SCAN with a U missed measured ones by 0.5 eV on average, and was about as often too wide as too narrow.", "r²SCAN+U can choose the wrong magnetic order, or give one to a crystal that really has none."], "caution": "The crystal's structure or ground state is in some doubt; see the notes after the results.", "values": {"largest_longitudinal_e_C_per_m2": 0.08, "largest_longitudinal_d_pC_per_N": 1.4, "largest_shear_d_pC_per_N": 4.4, "size_of_hydrostatic_d_pC_per_N": 0.0, "largest_longitudinal_g_mV_m_per_N": 28.1, "largest_thickness_coupling_k2_percent": 0.2, "largest_shear_thickness_coupling_k2_percent": 0.6, "largest_clamped_film_e31f_C_per_m2": 0.15, "largest_harvesting_figure_GPa": 0.54, "e_C_per_m2": {"e14": -0.03, "e36": -0.14}, "d_pC_per_N": {"d14": -1.4, "d36": -4.4}, "elastic_constants_GPa": {"C11": 106, "C12": 50.5, "C13": 28.8, "C33": 60.1, "C44": 20.9, "C66": 31.8}}, "structure": {"cell": {"a": 8.118, "c": 5.511}, "sites": [["K", "4e", 0.1656, 0.6656, 0.4897], ["Fe", "2a", 0, 0, 0], ["P", "4e", 0.3665, 0.8665, 0.0389], ["O", "2c", 0, 0.5, 0.863], ["O", "4e", 0.3643, 0.8643, 0.7675], ["O", "8f", 0.0763, 0.2068, 0.8385]], "relaxed_in": "r²SCAN+U (U = 2.5 eV on Fe)", "starting_structure": "a measured one from the Crystallography Open Database"}, "ground_state": {"method": "r²SCAN+U", "program": "dft", "energy_above_hull_meV_per_atom": 0, "magnetic_order": "antiferromagnetic"}, "notes_on_the_results": {"notes": ["The longitudinal e is largest in size along (x, y, z) = (0.58, 0.58, 0.58), at −0.08 C/m². Of that, +0.08 comes from the electrons with the atoms held, and −0.16 from the atoms' shifts, to which the vibration at 1046 cm⁻¹ (56% O and 44% P, by kinetic energy) gives −0.15.", "A plate's most nearly longitudinal thickness vibration has a coupling k² of up to 0.2%, with the plate's normal along (x, y, z) = (0.51, 0.51, 0.69). Along it, the static permittivity with the cell held is 5.4, and the stiffness against stretching is 79 GPa. A shear thickness vibration's k² is up to 0.6%, with the normal along (x, y, z) = (0.64, 0.00, 0.77). Its motion is along (x, y, z) = (0.00, 1.00, 0.00), with an e of 0.08 C/m² in size and a stiffness at zero field of 25.4 GPa. The static permittivity along that normal is 5.2.", "In a film that its substrate holds in the plane, the transverse coefficient e₃₁,f, which is the charge on its faces for a stretch in the plane, is up to 0.15 C/m² in size, with the film's normal along (x, y, z) = (0.32, 0.32, 0.89). With that normal, e₃₁,f is +0.15 C/m² for a stretch along (x, y, z) = (0.71, −0.71, 0.00), against −0.05 for one across that. Of the +0.15, −0.08 comes from the electrons with the atoms held, and +0.23 from the atoms' shifts. The harvesting figure e₃₁,f²/ε is up to 0.54 GPa, with the normal along (x, y, z) = (0.27, 0.27, 0.92), where the film's relative permittivity is 4.8.", "In size, the largest longitudinal d is 1.4 pC/N, along (x, y, z) = (0.58, 0.58, 0.58). The largest voltage coefficient g of a plate with electrodes on its faces, which is d over the free crystal's permittivity, both along its normal, is 28.1 mV m/N, along (x, y, z) = (0.56, 0.56, 0.61). The largest shear coefficient of any cut is 4.4 pC/N in size, with the field along c, and the shear in the plane normal to the field. The crystal isn't polar, so an equal pressure on all sides gives no polarisation.", "For comparison, the crystal was relaxed again and calculated wholly in PBEsol, with a U of 3.5 eV on Fe. Its volume there is 0.4% smaller. Its gap on the k-mesh is then 3.23 eV. That gives a largest longitudinal e of 0.07 C/m² and d of 1.2 pC/N. That relaxation, and any run in PBEsol with phonons or Berry phases, count in this record's times, but not in its values.", "The remaining notes are on the crystal's structure and ground state.", "Learned potentials relaxed some other structures of this formula and put them higher, and DFT didn't calculate them, so one may still be lower."]}, "run_times": {"this_property": ["r²SCAN+U finite-difference Γ-point phonons with their ground state (24 atoms, 24 k-points, spin-polarised): 9.6 min on 16 vCPUs (Intel Xeon).", "r²SCAN+U single point with Berry-phase polarisation, 2 runs (24 atoms, spin-polarised): 23 s (36 k-points) and 40 s (45 k-points) on 4 vCPUs (Intel Xeon).", "r²SCAN+U single point with Berry-phase polarisation, 27 runs (24 atoms, spin-polarised): from 12 s (36 k-points) to 51 s (45 k-points) on 16 vCPUs (Intel Xeon), summing to 11 min.", "HSE06 single point (24 atoms, 8 k-points, spin-polarised): 1.8 min on 16 vCPUs (Intel Xeon).", "HSE06 DFPT permittivity and Born charges with their ground state (24 atoms, 8 k-points, further k-points of its own for the field's response, spin-polarised): 3.4 min on 32 vCPUs (Intel Xeon).", "PBEsol+U single point, 4 runs (24 atoms, spin-polarised): from 14 s (16 k-points, light settings) to 21 s (24 k-points) on 4 vCPUs (AMD EPYC), summing to 67 s.", "PBEsol+U single point (24 atoms, 175 k-points, spin-polarised): 19 s on 16 vCPUs (AMD EPYC).", "PBEsol+U search for the lowest filling of the orbitals, 2 runs (24 atoms, 8 k-points, spin-polarised, light settings): 15 to 38 s each on 4 vCPUs (AMD EPYC).", "PBEsol+U relaxation (24 atoms, 24 k-points, spin-polarised, 6 steps): 17 s on 16 vCPUs (AMD EPYC).", "PBEsol+U single point with band energies, 2 runs (24 atoms, 175 k-points, spin-polarised): 23 s (bands at 16 k-points) and 37 s (bands at 42 k-points) on 16 vCPUs (AMD EPYC).", "PBEsol+U DFPT Γ-point phonons, permittivity and Born charges with their ground state (24 atoms, 24 k-points, further k-points of its own for the field's response, spin-polarised): 1.8 min on 16 vCPUs (Intel Xeon).", "PBEsol+U single point with Berry-phase polarisation, 3 runs (24 atoms, 45 k-points, spin-polarised): 27 to 49 s each on 4 vCPUs (Intel Xeon), summing to 2.1 min.", "PBEsol+U single point with Berry-phase polarisation, 2 runs (24 atoms, 45 k-points, spin-polarised): 16 s each on 16 vCPUs (Intel Xeon).", "Together these used 9.1 vCPU-hours."]}}